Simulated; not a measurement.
{"formula": "Sr3La2CoFe4O15", "space_group": "R-3m", "property": "phonon spectrum", "method": {"name": "harmonic phonons by finite displacements in r²SCAN+U", "program": "Our DFT code for the forces and phonopy 4.13 for the interpolation, with our own scripts for the force constants and sums", "known_error": "In our tests of r²SCAN, 11 of 136 crystals with a measured structure had an imaginary mode, and in 7 crystals whose lowest mode was at 20i to 73i cm⁻¹, VASP's lay within 9 cm⁻¹ of it."}, "notes": ["The force constants are from frozen waves at 4 distinct wavevectors, on a superlattice that is at least 10 Å across.", "The electrons are smeared by 0.15 eV, which weakens any anomaly that comes from the Fermi surface.", "The zone's boundary is listed only where a wave doubles the cell.", "r²SCAN can invent an imaginary mode in a magnetic metal: in our test it gave a stable ferromagnet (hcp Co) a large one, in two programs.", "The k-points can move a metal's low modes far: in our tests a denser mesh raised one by half in one metal, and made a large imaginary one real in another.", "The dispersion's lines are in the reciprocal axes of the conventional cell, and run from Γ up to the wave that doubles the primitive cell. A point with * is interpolated, which is least sure for the lowest branches, and can make a real mode imaginary.", "A negative frequency is an imaginary one.", "Wavevectors q are in the reciprocal axes of the conventional cell.", "The remaining notes are on the crystal's structure and ground state.", "r²SCAN+U can choose the wrong magnetic order, or give one to a crystal that really has none."], "caution": "Some of these results are doubtful; see the notes after them.", "structure": {"cell": {"a": 5.464, "c": 33.501}, "sites": [["Sr", "3a", 0, 0, 0], ["Sr", "6c", 0, 0, 0.1989], ["La", "6c", 0, 0, 0.4019], ["Co", "3b", 0, 0, 0.5], ["Fe", "6c", 0, 0, 0.1012], ["Fe", "6c", 0, 0, 0.3], ["O", "9e", 0.5, 0, 0], ["O", "18h", 0.1629, 0.8371, 0.5347], ["O", "18h", 0.1665, 0.8335, 0.733]], "relaxed_in": "r²SCAN+U (U = 2.3 eV on Co and 2.5 eV on Fe)", "starting_structure": "a calculated one from the Materials Project"}, "values": {"has_imaginary_modes": true, "most_imaginary_frequency_cm-1": -109, "most_imaginary_at": "q = (0, 0, 3/2)", "highest_frequency_cm-1": 629, "optical_frequencies_at_gamma_cm-1": [-78, -65, -65, -39, 65, 65, 89, 89, 101, 101, 104, 104, 115, 116, 129, 129, 131, 131, 148, 150, 150, 163, 163, 168, 168, 193, 223, 225, 238, 259, 259, 259, 288, 288, 296, 296, 298, 298, 308, 325, 325, 327, 327, 345, 350, 350, 351, 351, 351, 365, 365, 388, 388, 397, 397, 409, 414, 414, 419, 429, 436, 493, 529, 529, 539, 539, 575, 580, 583, 583, 600, 629], "frequencies_at_zone_boundary_cm-1": {"q = (0, 0, 3/2)": [-109, -100, -100, 52, 52, 54, 54, 94, 96, 98, 102, 102, 104, 104, 119, 122, 126, 126, 132, 132, 132, 152, 152, 156, 156, 157, 157, 160, 164, 175, 248, 248, 266, 266, 280, 280, 289, 297, 297, 312, 312, 313, 314, 314, 329, 329, 346, 346, 358, 360, 367, 367, 377, 377, 378, 378, 382, 398, 398, 401, 432, 444, 466, 466, 472, 472, 497, 566, 566, 577, 577, 580, 583, 595, 626], "q = (0, 1/2, 1)": [-30, 84, 85, 85, 94, 96, 96, 110, 111, 117, 117, 123, 129, 132, 135, 143, 146, 149, 155, 165, 168, 171, 171, 190, 198, 202, 224, 228, 231, 233, 233, 257, 272, 276, 277, 284, 298, 299, 299, 303, 304, 308, 313, 314, 320, 323, 324, 328, 336, 336, 356, 371, 372, 372, 398, 399, 414, 430, 438, 441, 447, 455, 460, 466, 472, 476, 499, 511, 554, 554, 562, 567, 578, 580, 610], "q = (1/2, 0, 1/2)": [48, 80, 85, 88, 89, 90, 98, 100, 109, 110, 119, 124, 127, 129, 133, 134, 157, 162, 162, 165, 166, 171, 172, 178, 201, 209, 213, 221, 233, 244, 248, 253, 264, 276, 279, 282, 291, 293, 298, 304, 305, 308, 310, 311, 316, 317, 320, 344, 348, 350, 363, 363, 379, 385, 386, 391, 395, 412, 430, 438, 443, 450, 462, 468, 488, 499, 500, 523, 534, 550, 564, 572, 574, 586, 608]}, "dispersion_cm-1": {"(ζ, 0, 0)": {"ζ = 0": [-78, -65, -65, -39, 0, 0, 0, 65, 65, 89, 89, 101, 101, 104, 104, 115, 116, 129, 129, 131, 131, 148, 150, 150, 163, 163, 168, 168, 193, 223, 225, 238, 259, 259, 259, 288, 288, 296, 296, 298, 298, 308, 325, 325, 327, 327, 345, 350, 350, 351, 351, 351, 365, 365, 388, 388, 397, 397, 409, 414, 414, 419, 429, 436, 493, 529, 529, 539, 539, 575, 580, 583, 583, 600, 629], "ζ = 3/4*": [-71, 67, 69, 76, 83, 84, 92, 98, 101, 106, 106, 115, 122, 122, 124, 130, 132, 133, 139, 139, 156, 156, 159, 162, 167, 169, 185, 202, 214, 217, 240, 246, 260, 274, 277, 281, 290, 294, 294, 301, 303, 312, 314, 322, 323, 327, 344, 347, 351, 360, 364, 367, 369, 380, 384, 394, 399, 399, 417, 428, 430, 438, 441, 452, 484, 486, 502, 549, 557, 565, 575, 576, 578, 598, 607], "ζ = 1*": [-105, -94, -94, 38, 38, 66, 66, 68, 84, 99, 99, 104, 104, 109, 118, 120, 120, 126, 129, 129, 132, 152, 152, 156, 157, 157, 162, 162, 172, 184, 239, 254, 264, 264, 278, 282, 282, 297, 297, 307, 307, 316, 316, 321, 333, 333, 338, 342, 342, 362, 365, 365, 372, 372, 383, 383, 396, 398, 398, 403, 431, 442, 442, 443, 496, 496, 496, 560, 560, 580, 580, 580, 581, 597, 627], "ζ = 3/2": [-30, 84, 85, 85, 94, 96, 96, 110, 111, 117, 117, 123, 129, 132, 135, 143, 146, 149, 155, 165, 168, 171, 171, 190, 198, 202, 224, 228, 231, 233, 233, 257, 272, 276, 277, 284, 298, 299, 299, 303, 304, 308, 313, 314, 320, 323, 324, 328, 336, 336, 356, 371, 372, 372, 398, 399, 414, 430, 438, 441, 447, 455, 460, 466, 472, 476, 499, 511, 554, 554, 562, 567, 578, 580, 610]}, "(ζ, ζ, 0)": {"ζ = 0": [-78, -65, -65, -39, 0, 0, 0, 65, 65, 89, 89, 101, 101, 104, 104, 115, 116, 129, 129, 131, 131, 148, 150, 150, 163, 163, 168, 168, 193, 223, 225, 238, 259, 259, 259, 288, 288, 296, 296, 298, 298, 308, 325, 325, 327, 327, 345, 350, 350, 351, 351, 351, 365, 365, 388, 388, 397, 397, 409, 414, 414, 419, 429, 436, 493, 529, 529, 539, 539, 575, 580, 583, 583, 600, 629], "ζ = 1/3*": [87, 88, 90, 92, 92, 96, 106, 111, 115, 117, 131, 131, 135, 136, 138, 141, 146, 153, 172, 173, 182, 187, 191, 195, 201, 209, 219, 227, 232, 234, 239, 241, 243, 246, 253, 289, 291, 299, 299, 300, 306, 308, 311, 323, 330, 338, 345, 352, 353, 354, 357, 357, 365, 372, 376, 413, 418, 426, 430, 442, 445, 446, 450, 460, 463, 496, 522, 524, 537, 544, 567, 569, 574, 588, 589], "ζ = 1/2": [-30, 84, 85, 85, 94, 96, 96, 110, 111, 117, 117, 123, 129, 132, 135, 143, 146, 149, 155, 165, 168, 171, 171, 190, 198, 202, 224, 228, 231, 233, 233, 257, 272, 276, 277, 284, 298, 299, 299, 303, 304, 308, 313, 314, 320, 323, 324, 328, 336, 336, 356, 371, 372, 372, 398, 399, 414, 430, 438, 441, 447, 455, 460, 466, 472, 476, 499, 511, 554, 554, 562, 567, 578, 580, 610]}, "(0, 0, ζ)": {"ζ = 0": [-78, -65, -65, -39, 0, 0, 0, 65, 65, 89, 89, 101, 101, 104, 104, 115, 116, 129, 129, 131, 131, 148, 150, 150, 163, 163, 168, 168, 193, 223, 225, 238, 259, 259, 259, 288, 288, 296, 296, 298, 298, 308, 325, 325, 327, 327, 345, 350, 350, 351, 351, 351, 365, 365, 388, 388, 397, 397, 409, 414, 414, 419, 429, 436, 493, 529, 529, 539, 539, 575, 580, 583, 583, 600, 629], "ζ = 3/4*": [-100, -88, -88, 29, 29, 52, 68, 70, 70, 96, 96, 104, 104, 112, 113, 113, 118, 128, 129, 129, 132, 151, 151, 153, 159, 159, 165, 165, 179, 193, 235, 256, 262, 262, 268, 284, 284, 297, 297, 304, 304, 319, 319, 323, 332, 335, 335, 340, 340, 360, 362, 362, 370, 370, 385, 385, 398, 398, 404, 406, 429, 430, 430, 442, 495, 507, 507, 555, 555, 579, 580, 581, 581, 598, 627], "ζ = 3/2": [-109, -100, -100, 52, 52, 54, 54, 94, 96, 98, 102, 102, 104, 104, 119, 122, 126, 126, 132, 132, 132, 152, 152, 156, 156, 157, 157, 160, 164, 175, 248, 248, 266, 266, 280, 280, 289, 297, 297, 312, 312, 313, 314, 314, 329, 329, 346, 346, 358, 360, 367, 367, 377, 377, 378, 378, 382, 398, 398, 401, 432, 444, 466, 466, 472, 472, 497, 566, 566, 577, 577, 580, 583, 595, 626]}}, "density_of_states": {"bin_width_cm-1": 40, "percent_of_modes": [0, 2, 12, 12, 8, 6, 6, 12, 9, 8, 6, 6, 2, 4, 6, 1], "percent_imaginary": 0.9}, "mean_frequency_cm-1": null, "zero_point_energy_meV_per_atom": null, "vibrational_entropy_J_per_K_mol_atoms": null, "isochoric_heat_capacity_J_per_K_mol_atoms": null}, "ground_state": {"method": "r²SCAN+U", "program": "our DFT code", "energy_above_hull_meV_per_atom": 8, "magnetic_order": "ferromagnetic"}, "notes_on_the_results": {"notes": ["The imaginary modes weren't calculated again with more k-points, although too few can make one where the bands are steep.", "There are imaginary modes at 3 of the 4 wavevectors that were calculated. The lowest calculated mode is 109i cm⁻¹ at q = (0, 0, 3/2). It has 100% of its kinetic energy on O, and moves the atoms mostly perpendicular to c. O moves furthest. So the crystal, as calculated, would distort at 0 K, unless zero-point motion prevents it. Heat can make such a structure stable, which harmonic phonons can't show.", "The sums over the modes don't count as values, since they need every mode to be real. With every imaginary mode, which is 0.9% of all, taken as a real one of the same size, the sums over the zone give a mean frequency of 292 cm⁻¹, a zero-point energy of 54.3 meV per atom, and at 298 K an entropy of 23.0 and a heat capacity of 20.7 J/(K·mol of atoms).", "It's calculated as a metal, without LO–TO splitting, so if the real crystal has a gap, the top of each band of modes may be too low.", "The forces are those of its calculated ferromagnetic order at 0 K.", "The remaining notes are on the crystal's structure and ground state.", "The Co and Fe ions lie on a symmetry axis and, by a rough count from the net moment, may have their d level partly filled, and no run started from a Jahn–Teller distortion that alternates from ion to ion. So r²SCAN+U could have missed a gap that needs such a distortion, or an order of the orbitals or charges.", "The crystal comes out as a metal with its U, which suits insulators: a U favours moments, and an order of charges or orbitals that would open a gap can be missed."]}, "run_times": {"this_property": ["Our DFT code, r²SCAN+U single point, 83 runs (spin-polarised): from 26 s (25 atoms, 200 k-points) to 6.4 min (50 atoms, 100 k-points) on 16 vCPUs, summing to 5.5 h.", "phonopy, phonon spectrum and thermal properties from given force constants (25 atoms): 3 s on 4 vCPUs (AMD EPYC).", "phonopy, phonon density of states from given force constants (25 atoms): 2 s on 4 vCPUs (AMD EPYC).", "phonopy, phonon dispersion from given force constants (25 atoms): 2 s on 4 vCPUs (AMD EPYC).", "Together these used 88 vCPU-hours."]}}